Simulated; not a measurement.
{"subject": "Segregation of Cu in place of Co to the Σ3 (112)[1-10] symmetric tilt boundary of CoSi2 (fluorite)", "series": ["Guests in place of Co at the Σ3 (112)[1-10] symmetric tilt boundary of CoSi2 (fluorite), in which the guest changes", "Cu in place of Co at the grain boundaries of CoSi2 (fluorite), in which the boundary changes"], "method": "Plane-wave PAW r²SCAN, at a cutoff of 510 eV, with no spin–orbit coupling, zero-point energy or entropy. The periodic cell has 198 sites and one guest for every 1.04 nm² of the boundary, 9.2 Å from its images. Its size is fixed, and its second boundary, whose atoms are held, is 12.1 Å away. The learned potential PET-MAD proposed forms at the boundary from 53 starts. r²SCAN relaxed 6 of those forms, mostly the likeliest to be lowest. The perfect crystal, in a cell of 96 sites, was searched likewise. Throughout, the perfect crystal included, the guest replaces one Co atom. It may prefer another sort of site, which isn't compared here. A guest beside a vacancy wasn't tried, and a large one may lie lower there. Relaxations ran to 0.015 eV/Å, looser than the program's default, on 4 k-points with a Gaussian smearing of 0.25 eV. Each energy is a single point on 24 k-points, at a smearing of 0.15 eV, with a search for lower electronic states, extrapolated to no smearing. In those the program solves a few k-points and interpolates to the rest, which isn't its default, and the search's trials take a coarser mesh. The other cells' meshes are about as dense. The other methods are such single points on r²SCAN's lowest structures, scaled to their own volume of CoSi2: PBEsol (390 eV, lengths × 0.9993) and RPBE (390 eV, lengths × 1.0144). Neighbours are an element's atoms up to 1.25 times as far as its nearest. A segregation energy is a form's energy less that of the guest's lowest form in the perfect crystal, so a negative one means that the boundary binds it. Whether the guest would dissolve or precipitate isn't tested.", "known_errors": "In our tests on 6 cases in conducting compounds, twice the area moved the lowest segregation energy by 0.03 eV on average (3% of the mean size, and at most 0.05 eV), and the change in the work of separation by 0.02 eV on average (2% of the mean size, and at most 0.03 eV). Harder searches on other potentials found a form over 0.05 eV lower, in the bulk or at the boundary, in 1 of 20 random cases, and on the faces in 1 of 20. The wider cells were of NiAl, RuAl and TiN, the searches were in those, ZrN and TaN, and neither had a silicide or an antisite. ", "lab_check": "Too few measurements could be compared to pass or fail our segregation energies in conducting compounds. Against the only one, a loosely measured free energy in NiAl, r²SCAN bound the guest too strongly, by 438% of the measured size.", "clean_boundary": {"method": "r²SCAN", "crystal": "fluorite", "sigma": 3, "disorientation_deg": 60.0, "energy_J_m2": 0.712, "excess_volume_A": 0.14, "work_of_separation_J_m2": 3.52, "roomiest_hole_radius_A": 2.33, "roomiest_hole_radius_in_the_bulk_A": 2.3, "repeat_in_coincidence_cells": 1, "found_by": "A search of 869 trials on interatomic potentials, ranked by the learned PET-MAD, varied the grains' slide, the boundary's number of atoms and its repeat, at the crystal's composition. r²SCAN relaxed the lowest candidates, and this is the lowest of those that ended soundly, or the simplest that ties with it."}, "in_the_perfect_crystal": [{"form": "in place of Co", "r²SCAN": {"site_without_the_guest": {"neighbours": "8 Si at a mean 2.30 Å", "Voronoi_volume_A3": 10.6}, "guest_to_neighbours_A": {"Si": [2.37, 2.37, 2.37, 2.37, 2.37, 2.37, 2.38, 2.38]}, "guest_Voronoi_volume_A3": 11.6, "largest_move_of_the_host_A": 0.08, "guest_Bader_charge_e": -0.86}}], "at_the_boundary": [{"form": "in place of Co, 1.1 Å from the plane", "such_places_per_nm2": 2.89, "r²SCAN": {"site_without_the_guest": {"neighbours": "7 Si at a mean 2.29 Å and 1 Co at a mean 2.41 Å", "Voronoi_volume_A3": 10.6}, "guest_to_neighbours_A": {"Si": [2.31, 2.35, 2.36, 2.36, 2.39, 2.4, 2.45], "Co": [2.41]}, "guest_Voronoi_volume_A3": 11.7, "largest_move_of_the_host_A": 0.13, "guest_Bader_charge_e": -0.65, "segregation_energy_eV": -0.2}}, {"form": "in place of Co, on the plane (the roomiest site)", "such_places_per_nm2": 2.89, "r²SCAN": {"site_without_the_guest": {"neighbours": "8 Si at a mean 2.38 Å", "Voronoi_volume_A3": 12.4}, "guest_to_neighbours_A": {"Si": [2.38, 2.45, 2.45, 2.45, 2.5, 2.51, 2.51, 2.6], "Co": [3.24, 3.65, 3.66, 3.76, 3.76, 3.83, 3.83, 3.89, 3.89, 3.96]}, "guest_Voronoi_volume_A3": 14.1, "largest_move_of_the_host_A": 0.17, "guest_Bader_charge_e": -0.43, "segregation_energy_eV": 0.0}}, {"form": "in place of Co, 1.2 Å from the plane", "such_places_per_nm2": 2.89, "r²SCAN": {"site_without_the_guest": {"neighbours": "8 Si at a mean 2.38 Å and 1 Co at a mean 2.41 Å", "Voronoi_volume_A3": 11.1}, "guest_to_neighbours_A": {"Si": [2.38, 2.39, 2.4, 2.4, 2.45, 2.49, 2.49, 2.86], "Co": [2.38]}, "guest_Voronoi_volume_A3": 12.4, "largest_move_of_the_host_A": 0.17, "guest_Bader_charge_e": -0.49, "segregation_energy_eV": 0.11}}, {"form": "in place of Co, 3.2 Å from the plane", "such_places_per_nm2": 2.89, "r²SCAN": {"site_without_the_guest": {"neighbours": "8 Si at a mean 2.30 Å", "Voronoi_volume_A3": 10.5}, "guest_to_neighbours_A": {"Si": [2.3, 2.34, 2.36, 2.39, 2.39, 2.4, 2.4, 2.42]}, "guest_Voronoi_volume_A3": 11.6, "largest_move_of_the_host_A": 0.09, "guest_Bader_charge_e": -0.85, "segregation_energy_eV": 0.23}}, {"form": "in place of Co, 3.5 Å from the plane (the tightest site)", "such_places_per_nm2": 2.89, "r²SCAN": {"site_without_the_guest": {"neighbours": "8 Si at a mean 2.29 Å", "Voronoi_volume_A3": 10.4}, "guest_to_neighbours_A": {"Si": [2.36, 2.37, 2.37, 2.37, 2.37, 2.37, 2.37, 2.38]}, "guest_Voronoi_volume_A3": 11.6, "largest_move_of_the_host_A": 0.12, "guest_Bader_charge_e": -0.87, "segregation_energy_eV": 0.26}}, {"form": "in place of Co, 2.0 Å from the plane", "such_places_per_nm2": 2.89, "r²SCAN": {"site_without_the_guest": {"neighbours": "8 Si at a mean 2.32 Å", "Voronoi_volume_A3": 10.8}, "guest_to_neighbours_A": {"Si": [2.36, 2.37, 2.37, 2.41, 2.43, 2.43, 2.44, 2.49]}, "guest_Voronoi_volume_A3": 12.2, "largest_move_of_the_host_A": 0.22, "guest_Bader_charge_e": -0.7, "segregation_energy_eV": 0.34}}], "lowest_form": {"segregation_energy_eV": {"r²SCAN": -0.2, "PBEsol": -0.22, "RPBE": -0.22}, "agreement": "The methods agree on the sign. In r²SCAN, PBEsol and RPBE the boundary binds the guest. They span 0.02 eV, or 9% of the largest."}, "cohesion": {"method": "The cell is parted at the weakest cut that was found for the clean boundary (others may be as weak) by 13 Å of vacuum, with a dipole correction, and relaxed. The change in the work of separation is the guest's energy on the faces less that in its lowest form at the boundary (Rice and Wang's measure), so a positive one strengthens it and a negative one embrittles it. This is ideal brittle parting, with no plasticity, and it matters only as far as the guest gathers there. r²SCAN relaxed 3 of the potential's forms on the faces.", "lab_check": "Too few measurements could be compared to pass or fail our changes to cohesion in conducting compounds. r²SCAN had the right sign for 0 of 2 guests that mechanical tests find to strengthen NiAl's boundaries, or for 2 of 2 with the guest left where the cut finds it. No other compound was checked.", "doubts": ["Some of these results are doubtful; see the notes after them."], "with_the_guest_in_its_lowest_form_on_or_just_under_either_face": {"form": "in the outermost plane of a face that ends in Si, with one Co site left empty on the other face", "r²SCAN": {"site_without_the_guest": {"neighbours": "4 Si at a mean 2.24 Å"}, "guest_to_neighbours_A": {"Si": [2.35, 2.37, 2.37, 2.4], "Co": [2.54, 2.54, 2.56]}, "largest_move_of_the_host_A": 0.15, "guest_Bader_charge_e": 0.04, "change_in_work_function_eV": -0.2, "segregation_energy_eV": -1.43}, "change_in_work_of_separation_eV_per_guest": {"r²SCAN": -1.23, "PBEsol": -1.23, "RPBE": -1.08}, "at_this_coverage": {"r²SCAN": {"J_m2": -0.19, "percent_of_the_clean_work": -5.4}}, "agreement": "The methods agree on the sign. In r²SCAN, PBEsol and RPBE it lowers the work of separation of the boundary. They span 0.15 eV, or 12% of the largest."}, "with_the_guest_left_where_that_cut_finds_it": "the same form", "notes_on_the_results": {"doubts": ["So its faces are metastable, and the value of a guest that disturbs them is unsure by up to about 0.9 eV."]}}, "structure": {"about": "The lowest form at the boundary, relaxed in r²SCAN, in Å, from the guest outwards. The boundary is normal to z.", "cell": [[11.276, 0.0, 0.0], [0.0, 9.207, 0.0], [0.0, 0.0, 24.144]], "atoms": "Cu 0.00 0.00 0.00; Si 0.00 -0.86 2.15; Si 0.00 2.34 -0.22; Si 1.97 0.75 1.07; Si -1.97 0.75 1.07; Si 1.91 -0.42 -1.38; Si -1.91 -0.42 -1.38; Co 0.00 0.52 -2.35; Si 0.00 -2.45 -0.02; Si 0.00 -1.84 -2.46; Co -1.89 -2.79 -1.29; Co 1.89 -2.79 -1.29; Co 1.88 3.04 0.82; Co -1.88 3.04 0.82; Co -1.87 -0.06 3.16; Co 1.87 -0.06 3.16; Co -3.75 -0.06 -0.03; Co 3.75 -0.06 -0.03; Co 0.00 -3.16 2.07; Si 0.00 2.82 -2.56; Si -1.89 1.29 -3.48; Si 1.89 1.29 -3.48; Si -1.88 2.27 3.09; Si 1.88 2.27 3.09; Si 0.00 3.76 2.03; Si 0.00 0.70 4.26; Si -1.89 -3.84 0.92; Si 1.90 -3.84 0.92; Si 3.77 2.22 -0.21; Si -3.77 2.23 -0.21; Si -3.77 -0.84 2.10; Si 3.77 -0.84 2.10; Si -1.89 -2.38 3.18; Si 1.89 -2.38 3.18; Si 3.78 -2.37 0.00; Si -3.78 -2.37 0.00; Co 3.78 0.53 -2.38; Co -3.79 0.53 -2.38; Si 0.00 -0.17 -4.57; Si 1.89 4.03 -1.20; Si -1.89 4.03 -1.20; Si -3.77 -1.85 -2.47; Si 3.77 -1.85 -2.47; Co 0.00 3.00 4.18; Si -1.88 -3.25 -3.58; Si 1.88 -3.25 -3.58; Co 0.00 -2.47 -4.62; Co 3.76 -3.17 2.07; Co -3.76 -3.17 2.07; Si 3.76 2.82 -2.55; Si -3.76 2.82 -2.55; Co 1.88 3.67 -3.43; Co -1.88 3.67 -3.43; Si 3.76 3.75 2.02; Si -3.76 3.75 2.02; Si -1.88 -0.83 5.33; Si 1.88 -0.83 5.33; Si -3.76 0.69 4.25; Si 3.76 0.69 4.25; Si 0.00 -3.90 4.24; Si 5.64 0.70 1.03; Si -5.64 -0.47 -1.30; Si -3.76 -0.17 -4.59; Si 3.76 -0.17 -4.59; Co -1.87 0.61 -5.64; Co 1.88 0.61 -5.64; Si -1.87 -1.70 -5.71; Si 1.87 -1.70 -5.71; Co -3.76 3.00 4.18; Co 3.76 3.00 4.18; Si 0.00 4.43 -4.59; Co 0.00 -0.08 6.43; Co 5.64 3.02 0.83; Co -5.64 -2.85 -1.33; Co -3.76 -2.47 -4.64; Co 3.76 -2.47 -4.64; Co -5.64 -0.06 3.18; Co -1.88 -3.14 5.35; Co 1.88 -3.14 5.35; Si -1.88 2.90 -5.65; Si 1.88 2.90 -5.65; Si 0.00 2.22 6.36; Si -1.88 3.77 5.28; Si 1.88 3.77 5.28; Si 5.64 1.31 -3.50; Si -5.64 2.25 3.09; Si 0.00 -2.38 6.44; Si 0.00 1.37 -6.74; Si -3.76 -3.90 4.25; Si -5.64 -3.85 0.92; Si 3.76 -3.90 4.25; Si -5.64 -2.37 3.18; Si 5.64 3.98 -1.18; Si 3.76 4.43 -4.60; Si -3.76 4.43 -4.60; Si -5.64 -3.23 -3.62; Co -3.75 -0.09 6.43; Co 3.76 -0.09 6.43; Si 0.00 -3.23 -6.80; Co 5.64 3.70 -3.41; Co 0.00 3.67 -6.73; Si -3.76 2.22 6.36; Si 3.76 2.22 6.36; Si -1.88 0.70 7.50; Si 1.88 0.70 7.50; Si -5.64 -0.84 5.34; Si -3.76 -2.38 6.44; Si 3.76 -2.38 6.44; Si -3.75 1.37 -6.74; Si 3.76 1.37 -6.74; Co -5.64 0.62 -5.65; Si -1.87 -0.16 -7.82; Si 1.88 -0.16 -7.82; Si -5.64 -1.69 -5.72; Co -1.87 2.99 7.44; Co 1.89 2.99 7.44; Co -5.64 -3.14 5.35; Si -3.75 -3.23 -6.81; Si 3.76 -3.23 -6.81; Co -1.87 -2.46 -7.89; Co 1.88 -2.46 -7.89; Si -5.64 2.91 -5.64; Co -3.76 3.67 -6.73; Co 3.76 3.67 -6.73; Si -5.64 3.77 5.28; Si 0.00 -0.76 8.59; Si -1.87 -3.91 7.48; Si 1.88 -3.91 7.48; Co 0.00 0.60 -8.90; Si 0.00 -1.71 -8.99; Si -1.88 4.44 -7.83; Si 1.88 4.44 -7.83; Co 0.00 -3.16 8.67; Si 0.01 3.77 8.47; Si 0.00 2.91 -8.90; Si -5.64 0.70 7.49; Si -3.75 -0.76 8.59; Si 3.76 -0.76 8.59; Si -5.63 -0.16 -7.83; Co -3.75 0.60 -8.90; Co 3.76 0.60 -8.90; Co -5.63 2.99 7.44; Co -1.87 0.00 9.71; Co 1.88 0.00 9.71; Si -3.75 -1.72 -9.00; Si 3.76 -1.72 -9.00; Co -3.75 -3.16 8.67; Co 3.76 -3.16 8.67; Si -1.87 -2.29 9.52; Si 1.88 -2.29 9.52; Si -3.75 3.77 8.47; Si 3.76 3.77 8.47; Co -5.63 -2.46 -7.90; Si -1.87 2.37 9.62; Si 1.88 2.37 9.62; Si -3.76 2.91 -8.90; Si 3.76 2.91 -8.90; Si -5.63 -3.91 7.49; Si -1.88 1.38 -9.98; Si 1.88 1.38 -9.98; Si -5.63 4.44 -7.83; Si -1.88 -3.21 -10.06; Si 1.88 -3.21 -10.06; Si 0.00 0.97 10.75; Co -1.88 3.71 -10.00; Co 1.88 3.71 -10.00; Si 0.00 -0.16 -11.04; Co -5.63 0.00 9.71; Co 0.00 3.36 10.76; Si -5.63 -2.29 9.52; Si -5.63 2.37 9.62; Si -3.75 0.97 10.75; Si 3.76 0.97 10.75; Si 0.00 -3.45 10.90; Co 0.00 -2.49 -11.25; Si -5.63 1.38 -9.98; Si -3.75 -0.16 -11.04; Si 3.76 -0.16 -11.04; Co -3.75 3.36 10.76; Co 3.76 3.36 10.76; Si -5.63 -3.21 -10.06; Si 0.00 4.39 -11.15; Si -3.75 -3.45 10.90; Si 3.76 -3.45 10.90; Co -5.64 3.71 -10.00; Co -3.75 -2.49 -11.25; Co 3.76 -2.49 -11.25; Si -1.87 -1.67 11.86; Si 1.88 -1.67 11.86; Co -1.87 0.60 12.04; Co 1.88 0.60 12.04; Si -3.76 4.39 -11.15; Si -1.87 2.92 -12.07; Si 3.76 4.39 -11.15; Si 1.88 2.92 -12.07; Si -5.63 -1.67 11.86; Co -5.63 0.60 12.04; Si -5.63 2.92 -12.07"}, "run_times": ["relaxations with the learned potential PET-MAD, which propose the guest's sites, 3 runs (96 to 198 atoms): 48 to 398 s each on 16 vCPUs (AMD EPYC, Intel Xeon).", "r²SCAN relaxation, 10 runs (96 to 198 atoms): 69 to 664 s each on 8 vCPUs (AMD EPYC, Intel Xeon).", "r²SCAN single point, with a search for lower electronic states, in the DFT code, 2 runs (96 atoms): 477 to 494 s each on 8 vCPUs (AMD EPYC).", "PBEsol stresses of the perfect crystal, for its lattice, in the DFT code (3 atoms): 6 s on 16 vCPUs (AMD EPYC).", "PBEsol single point, with a search for lower electronic states, in the DFT code, 2 runs (96 atoms): 176 to 219 s each on 8 vCPUs (AMD EPYC).", "RPBE stresses of the perfect crystal, for its lattice, in the DFT code (3 atoms): 6 s on 16 vCPUs (AMD EPYC).", "RPBE single point, with a search for lower electronic states, in the DFT code, 2 runs (96 atoms): 163 to 227 s each on 8 vCPUs (AMD EPYC).", "r²SCAN single point, with a search for lower electronic states, in the DFT code, 7 runs (198 atoms): 837 to 2,710 s each on 16 vCPUs (AMD EPYC, Intel Xeon).", "PBEsol single point, with a search for lower electronic states, in the DFT code (198 atoms): 493 s on 16 vCPUs (AMD EPYC).", "PBEsol single point, with a search for lower electronic states, in the DFT code, 2 runs (198 atoms): 26 to 36 s each on one H200.", "RPBE single point, with a search for lower electronic states, in the DFT code (198 atoms): 519 s on 16 vCPUs (Intel Xeon).", "RPBE single point, with a search for lower electronic states, in the DFT code, 2 runs (198 atoms): 25 to 41 s each on one H200.", "r²SCAN relaxation (198 atoms): 17 s on one H200.", "r²SCAN relaxation, 4 runs (198 atoms): 216 to 327 s each on 16 vCPUs (AMD EPYC, Intel Xeon).", "r²SCAN single point, with a search for lower electronic states, in the DFT code (198 atoms): 78 s on one H200.", "r²SCAN relaxation (198 atoms): 16 s on one H100.", "r²SCAN single point, with a search for lower electronic states, in the DFT code (198 atoms): 187 s on one H100.", "PBEsol single point, with a search for lower electronic states, in the DFT code (198 atoms): 62 s on one H100.", "RPBE single point, with a search for lower electronic states, in the DFT code (198 atoms): 48 s on one H100."]}